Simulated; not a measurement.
{"formula": "Ni5Al", "space_group": "P-62m", "property": "electric field gradients and quadrupole couplings", "method": {"name": "r²SCAN", "program": "our DFT code", "known_error": "In our tests on 74 crystals, none a known magnet or with a U, 83 quadrupole couplings lay typically 10% from the measured ones, but small ones can be far off, and in four salts with nearly degenerate d orbitals Fe's Mössbauer splittings were mostly 1.6 to 3 times too large."}, "notes": ["The gradients are for atoms at rest. Vzz is the tensor's principal value of largest size. A coupling is the size of eQVzz/h, for the isotope's tabulated quadrupole moment Q (Stone, IAEA, INDC(NDS)-0833, 2021). A site's number counts its element's sites in the structure's order.", "The gradients are those of the magnetic state, whose order, uneven filling of the orbitals or slight distortion can give a site a gradient or an asymmetry that the structure's symmetry forbids. Where it makes a site's atoms differ, the largest is given. An NQR line leaves out the hyperfine field of that order, which would split it.", "The remaining notes are on the crystal's structure and ground state.", "r²SCAN can give a metal moments that are too large, or that the real one lacks, and can choose the wrong order."], "caution": "Some of these results are doubtful; see the notes after them.", "structure": {"cell": {"a": 4.313, "c": 4.034}, "sites": [["Ni", "2c", "1/3", "2/3", 0], ["Ni", "3g", 0.3427, 0, 0.5], ["Al", "1a", 0, 0, 0]], "relaxed_in": "r²SCAN", "starting_structure": "a calculated one from the Alexandria database"}, "values": {"sites": {"Ni1": {"Vzz_1e21_V_per_m2": 1.7, "asymmetry": 0.0, "isotope": "61Ni", "quadrupole_coupling_size_MHz": 6.67, "highest_NQR_line_MHz": 3.33}, "Ni2": {"Vzz_1e21_V_per_m2": 1.4, "asymmetry": 0.21, "isotope": "61Ni", "quadrupole_coupling_size_MHz": 5.49, "highest_NQR_line_MHz": 2.77}, "Al": {"Vzz_1e21_V_per_m2": 0.42, "asymmetry": 0.0, "Vzz_axis": "along c", "isotope": "27Al", "quadrupole_coupling_size_MHz": 1.48, "highest_NQR_line_MHz": 0.444}}}, "ground_state": {"method": "r²SCAN", "program": "our DFT code", "energy_above_hull_meV_per_atom": 57, "magnetic_order": "ferromagnetic"}, "notes_on_the_results": {"notes": ["By Löwdin's projections, Al's p orbital along the axis of Vzz holds 0.91 electrons, and the two across it 0.91 each on average. These counts move charge from anions to cations, so they compare only between sites with like neighbours, and to about 0.03 electron. In our tests an imbalance of under 0.2 electron followed the gradient poorly.", "The gradient at Ni1 and Ni2 is less sure than the known error says. In our repeats of gradients over 0.3 × 10²¹ V/m² that passed our other checks, our DFT code's and VASP's sizes differed by over a quarter at 17 of 48 sites of Ni and 12 of 44 of Ir, against 4% of all others.", "At Ni1 and Ni2, a coarser mesh of k-points may change the gradient by up to a quarter, or by 0.04 × 10²¹ V/m² where it is small.", "The remaining notes are on the crystal's structure and ground state.", "Another structure of this formula, one from Alexandria in space group Cmmm, lies 40 meV per atom below the crystal."]}, "run_times": {"this_property": ["Our DFT code, r²SCAN single point with electric field gradients (6 atoms, 7,220 k-points, spin-polarised): 54 s on 16 vCPUs (AMD EPYC).", "Our DFT code, r²SCAN single point with electric field gradients (6 atoms, 3,600 k-points, spin-polarised): 3.7 min on 4 vCPUs (Intel Xeon).", "Our DFT code, r²SCAN single point (6 atoms, 12×12×12 k-mesh, spin-polarised): 1.9 min on 4 vCPUs (Intel Xeon).", "Together these used 37 vCPU-minutes."]}}